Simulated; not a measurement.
{"formula": "KPu2O7", "space_group": "Cmmm", "property": "band gap", "method": {"name": "HSE06, without phonons or spin–orbit coupling", "program": "dft"}, "notes": ["HSE06 exaggerates a metal's splitting of the spins, and can make a half-metal of one that really has no such gap, or no moments.", "The calculation keeps the crystal's symmetry, so it could miss a gap that needs orbitals or charges to order, or atoms to pair.", "The remaining notes are on the crystal's structure and ground state.", "A partly filled 5f shell has several states in r²SCAN, and a calculation can end in one that is up to 0.1 eV per atom above the lowest, with another gap and another ranking of the magnetic orders.", "r²SCAN can give a metal moments that are too large, or that the real one lacks, and can choose the wrong order."], "caution": "Some of these results are doubtful; see the notes after them.", "structure": {"cell": {"a": 6.197, "b": 12.889, "c": 4.142}, "sites": [["K", "2a", 0, 0, 0], ["Pu", "4j", 0, 0.3387, 0.5], ["O", "2c", 0.5, 0, 0.5], ["O", "4i", 0, 0.3353, 0], ["O", "8q", 0.2063, 0.153, 0.5]], "relaxed_in": "r²SCAN", "starting_structure": "a calculated one from the Alexandria database"}, "values": {"band_gap_eV": 0.0, "gap_of_one_spin_eV": 3.21}, "ground_state": {"method": "r²SCAN", "program": "dft", "energy_above_hull_meV_per_atom": 160, "band_gap_eV": 0.0, "band_gap_with_spin_orbit_eV": 0.0, "magnetic_order": "ferromagnetic"}, "notes_on_the_results": {"notes": ["It is a half-metal in HSE06: the minority spin has a gap of 3.21 eV, with the Fermi level about 1.1 eV above the gap's lower edge.", "HSE06's state is the lower of two that were found with the d or f orbitals filled differently, by 5 meV per atom.", "In r²SCAN it is a half-metal too.", "The remaining notes are on the crystal's structure and ground state.", "The ground state's moments on plutonium are the spins alone, without the orbital moments that spin–orbit coupling brings. The real moments on plutonium, and their order, may be quite different, or they may vanish.", "The gap depends on the magnetic order: on the k-points of the final runs in r²SCAN, an order with opposed spins at +7.1 meV per Pu has a gap of about 0.3 eV, where the given order has none.", "r²SCAN puts the filled 5f levels of plutonium too high and the empty ones too low, which can close a gap, and then makes its magnetic order unreliable. Such salts are usually insulators, so the real crystal may well have a gap."], "on_the_method": {"known_error": "In our tests HSE06 and r²SCAN disagreed on which magnets are half-metals, as on Co₂MnSi and Co₂FeSi, and we have no test of one spin's gap against measurement."}}, "run_times": {"this_property": ["HSE06 single point with band energies, 2 runs (10 atoms, 175 k-points, bands at 5 k-points, spin-polarised): 13 to 16 min each on 16 vCPUs (Intel Xeon).", "PBEsol+U single point, 3 runs (10 atoms, 24 k-points, spin-polarised): 11 to 48 s each on 4 vCPUs (Intel Xeon), summing to 82 s.", "PBEsol+U search for the lowest filling of the orbitals (10 atoms, 24 k-points, spin-polarised, light settings): 2.1 min on 4 vCPUs (Intel Xeon).", "Together these used 8.0 vCPU-hours."]}}